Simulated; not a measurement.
{"formula": "La5Mg8Si8", "space_group": "C2/m", "property": "electric field gradients and quadrupole couplings", "method": {"name": "r²SCAN", "program": "dft", "known_error": "In our tests on 74 crystals, 83 quadrupole couplings of various elements lay typically 10% from the measured ones, and within 25% four times in five, though small ones can be far off."}, "notes": ["The gradients are for atoms at rest. Vzz is the tensor's principal value of largest size. A coupling is the size of eQVzz/h, for the isotope's tabulated quadrupole moment Q (Stone, IAEA, INDC(NDS)-0833, 2021). A site's number counts its element's sites in the structure's order."], "caution": "Some of these results are doubtful; see the notes after them.", "structure": {"cell": {"a": 16.628, "b": 4.531, "c": 13.281, "beta": 92.49}, "sites": [["La", "2a", 0, 0, 0], ["La", "4i", 0.3963, 0, 0.2484], ["La", "4i", 0.4028, 0, 0.5641], ["Mg", "4i", 0.0765, 0, 0.2518], ["Mg", "4i", 0.1985, 0, 0.5681], ["Mg", "4i", 0.2827, 0, 0.7704], ["Mg", "4i", 0.3191, 0, 0.9945], ["Si", "4i", 0.0333, 0, 0.5829], ["Si", "4i", 0.163, 0, 0.8929], ["Si", "4i", 0.2266, 0, 0.3643], ["Si", "4i", 0.4358, 0, 0.8467]], "relaxed_in": "r²SCAN", "starting_structure": "a guess, made by putting other elements into a known structure and scaling its cell"}, "values": {"sites": {"La1": {"Vzz_1e21_V_per_m2": -3.56, "asymmetry": 0.18, "Vzz_axis": "at 23° to its shortest bond (to Si)", "isotope": "139La", "quadrupole_coupling_size_MHz": 17.7, "highest_NQR_line_MHz": 3.78}, "La2": {"Vzz_1e21_V_per_m2": 2.57, "asymmetry": 0.83, "Vzz_axis": "along b", "isotope": "139La", "quadrupole_coupling_size_MHz": 12.8, "highest_NQR_line_MHz": 2.54}, "La3": {"Vzz_1e21_V_per_m2": 10.1, "asymmetry": 0.22, "Vzz_axis": "at 68° to its shortest bond (to Si)", "isotope": "139La", "quadrupole_coupling_size_MHz": 50.2, "highest_NQR_line_MHz": 10.7}, "Mg1": {"Vzz_1e21_V_per_m2": -1.62, "asymmetry": 0.97, "isotope": "25Mg", "quadrupole_coupling_size_MHz": 7.81, "highest_NQR_line_MHz": 2.08}, "Mg2": {"Vzz_1e21_V_per_m2": -0.44, "asymmetry": 0.96, "isotope": "25Mg", "quadrupole_coupling_size_MHz": 2.13, "highest_NQR_line_MHz": 0.567}, "Mg3": {"Vzz_1e21_V_per_m2": -1.68, "asymmetry": 0.83, "isotope": "25Mg", "quadrupole_coupling_size_MHz": 8.07, "highest_NQR_line_MHz": 2.2}, "Mg4": {"Vzz_1e21_V_per_m2": 0.53, "asymmetry": 0.18, "isotope": "25Mg", "quadrupole_coupling_size_MHz": 2.57, "highest_NQR_line_MHz": 0.766}, "Si1": {"Vzz_1e21_V_per_m2": 3.03, "asymmetry": 0.64}, "Si2": {"Vzz_1e21_V_per_m2": -1.25, "asymmetry": 0.84}, "Si3": {"Vzz_1e21_V_per_m2": -1.93, "asymmetry": 0.73}, "Si4": {"Vzz_1e21_V_per_m2": 1.33, "asymmetry": 0.36}}}, "ground_state": {"method": "r²SCAN", "program": "dft", "energy_above_hull_meV_per_atom": 13, "magnetic_order": "none"}, "notes_on_the_results": {"notes": ["At Mg1, Mg2, Mg3, Mg4, Si1, Si2, Si3 and Si4, a coarser mesh of k-points may change the gradient by up to a quarter, or by 0.04 × 10²¹ V/m² where it is small.", "Where the asymmetry is near 1, Vzz's sign and axis say little."]}, "run_times": {"this_property": ["r²SCAN single point with electric field gradients, 2 runs (21 atoms): 28 s (400 k-points) and 30 s (180 k-points) on 16 vCPUs."]}}